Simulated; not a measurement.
{"formula": "Zr4Fe4Si7", "space_group": "I4/mmm", "property": "altermagnetism and spin splitting", "method": {"name": "r²SCAN", "program": "dft", "known_error": "Its classing of a given order agreed with a second analysis for all 137 antiferromagnets in our tests, so it is as sure as the calculated order and structure."}, "notes": ["The remaining notes are on the crystal's structure and ground state.", "r²SCAN can give a metal moments that are too large, or that the real one lacks, and can choose the wrong order."], "structure": {"cell": {"a": 13.122, "c": 4.996}, "sites": [["Zr", "8h", 0.3632, 0.3632, 0], ["Zr", "8i", 0.1973, 0, 0], ["Fe", "16k", 0.1478, 0.6478, 0.25], ["Si", "4e", 0, 0, 0.2489], ["Si", "8h", 0.2103, 0.2103, 0], ["Si", "8i", 0.4098, 0, 0], ["Si", "8j", 0.201, 0.5, 0]], "relaxed_in": "r²SCAN", "starting_structure": "a measured one from the Crystallography Open Database"}, "values": {"is_altermagnet": false, "largest_spin_moment_within_a_sphere_μB": 1.73, "best_other_order_less_best_altermagnet_meV_per_magnetic_atom": -21}, "ground_state": {"method": "r²SCAN", "program": "dft", "energy_above_hull_meV_per_atom": 0, "magnetic_order": "antiferromagnetic"}, "notes_on_the_results": {"notes": ["In the calculated order, spins are parallel out to 2.50 Å, and opposed in all of the Fe–Fe pairs at 3.79 Å and in all at 3.88 Å. The real crystal's pattern can be another.", "It isn't an altermagnet, since a translation takes one spin's atoms to the other's, which makes the two spins' bands the same at every k-point. Of the orders that were searched, the best altermagnet lies 21 meV per Fe higher. That compares the best order of each sort on the structure and k-points of the search's rougher runs, and so leaves out what each gains by relaxing."]}}